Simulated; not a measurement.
{"formula": "B4C", "space_group": "R-3m", "property": "surface energy and band edges", "of": {"face": "(0 0 0 1)", "termination": "3 B, with C at 0.37 Å beneath it as cut"}, "method": {"name": "r²SCAN on a slab, with HSE06 for the band edges that are marked so", "program": "dft", "known_error": "In our tests on ten faces, ionisation energies were on average 0.4 eV off in HSE06 and 0.8 in r²SCAN, and up to 1.1 and 1.7 too low (MgO), and seven faces' affinities 0.3 and 0.4 eV off on average, and up to 0.9 and 1.2; the surface energy is untested."}, "notes": ["The band edges given are the crystal's own.", "Broken B–B bonds may be left dangling, and a face that rebonds can have a far lower energy and other band edges.", "The surface stress is rough: in our test on one face of a metal, it went from 0.8 to 1.9 N/m with the mesh and the thickness.", "The cut breaks 43.7 B–B (1.75 to 1.79 Å) bonds per nm², for the two new faces together.", "The slab is bare and stoichiometric. A learned potential (PET-OMat) chose its cut and starting positions, from which r²SCAN relaxed it, with its middle held. A reconstruction may have been missed.", "The remaining notes are on the crystal's structure and ground state.", "A real form can lie above another if it is made at high pressure or temperature. DFT can also misrank two forms, as r²SCAN puts rutile above anatase, and hcp Co above bcc.", "The gap in r²SCAN is typically 20 to 30% too narrow, by our tests."], "caution": "Some of these results are doubtful; see the notes after them.", "values": {"surface_energy_J_per_m2": 3.58, "ionisation_energy_eV": 5.58, "electron_affinity_eV": 3.79, "ionisation_energy_hse06_eV": 5.89, "electron_affinity_hse06_eV": 3.36, "work_function_eV": 5.01, "gap_at_face_eV": 0.0, "tensile_surface_stress_averaged_over_directions_N_per_m": -0.9, "outer_atoms_move_out_from_slab_middle_A": {"B": {"least": -0.61, "greatest": -0.18}}}, "structure": {"cell": {"a": 5.632, "c": 12.076}, "sites": [["B", "18h", 0.1079, 0.8921, 0.3861], ["B", "18h", 0.166, 0.834, 0.1404], ["C", "3a", 0, 0, 0], ["C", "6c", 0, 0, 0.1098]], "relaxed_in": "r²SCAN", "starting_structure": "a calculated one from the Alexandria database", "slab": {"atoms": 75, "thickness_A": 20.1, "surface_cell": {"a": 5.63, "b": 5.63, "gamma": 120.0}}}, "ground_state": {"method": "r²SCAN", "program": "dft", "energy_above_hull_meV_per_atom": 78, "magnetic_order": "none"}, "notes_on_the_results": {"notes": ["The face has states of its own at the Fermi level. Moments or a larger reconstruction could open a gap and lower the energy.", "HSE06 was run on a mesh that is coarse for a slab with no gap, so its band edges are less sure.", "Another cut of this face gives 3.01 J/m².", "The remaining notes are on the crystal's structure and ground state.", "The crystal lies 78 meV per atom above another structure of this formula, one from the Materials Project in space group Cm."]}, "run_times": {"this_property": ["The learned potential PET-OMat, first guess at the structure, which DFT may not use (15 atoms): 11 s on 4 vCPUs (AMD EPYC).", "The learned potential PET-OMat, screening and relaxations of candidate slabs, 4 runs (at most 128 atoms): from 2.5 min (1 face) to 11 min (12 faces) on 16 vCPUs, summing to 22 min.", "r²SCAN relaxation in a fixed cell, 11 runs (cell with vacuum): from 14 s (45 atoms, 12 k-points, 7 steps) to 5.8 min (150 atoms, 28 k-points, 7 steps) on 16 vCPUs (Intel Xeon), summing to 13 min.", "r²SCAN single point, 19 runs: from 6 s (45 atoms, 16 k-points, cell with vacuum) to 8.9 min (150 atoms, 66 k-points, cell with vacuum) on 16 vCPUs (Intel Xeon), summing to 30 min.", "r²SCAN single point, 4 runs: from 6 s (15 atoms, 96 k-points) to 27 s (45 atoms, 9 k-points, cell with vacuum) on 4 vCPUs (Intel Xeon), summing to 60 s.", "r²SCAN single point with band energies (75 atoms, 16 k-points, bands at 28 k-points, cell with vacuum): 34 s on 16 vCPUs (Intel Xeon).", "r²SCAN single point with band energies, 2 runs (15 atoms, bands at 1 k-point): 6 s (4×4×4 k-mesh) and 9 s (80 k-points) on 4 vCPUs (Intel Xeon).", "HSE06 single point with band energies (15 atoms, 80 k-points, bands at 5 k-points): 10 s on 16 vCPUs (AMD EPYC).", "HSE06 single point, 4 runs (cell with vacuum): from 50 s (45 atoms, 9 k-points) to 4.3 min (90 atoms, 12 k-points) on 16 vCPUs (Intel Xeon), summing to 9.8 min.", "Together these used 21 vCPU-hours.", "These runs were for 5 cuts of its faces together."]}}